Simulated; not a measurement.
{"formula": "Ti2NbS6", "space_group": "C2/m", "property": "Bader charges", "method": {"name": "r²SCAN+rVV10, with Bader's analysis of the density", "program": "our DFT code", "known_error": "In our tests on over 100 crystals, our DFT code's and VASP's mean charges of an element differed by 0.01 e in the median, and by about 0.3 e at most, in perchlorates, where our DFT code's match a calculation with all the electrons."}, "notes": ["A Bader charge is not an oxidation state: in a salt it's usually smaller, and in an alloy it also counts how the atoms share the space.", "Our own script averages the atoms' charges, and gives any maximum of the density on a bond between two like atoms of a non-metal or metalloid to those atoms.", "Electrons between the atoms, as in an electride, count as an atom's unless the density has a maximum there."], "values": {"mean_charges_e": {"Ti": 1.82, "Nb": 1.93, "S": -0.93}, "mean_basin_volumes_Å3": {"Ti": 8.7, "Nb": 11.9, "S": 24.9}}, "structure": {"cell": {"a": 15.266, "b": 3.392, "c": 7.227, "beta": 107.15}, "sites": [["Ti", "4i", 0.3319, 0, 0.6649], ["Nb", "2a", 0, 0, 0], ["S", "4i", 0.1682, 0, 0.0931], ["S", "4i", 0.1669, 0, 0.572], ["S", "4i", 0.4995, 0, 0.7515]], "relaxed_in": "r²SCAN+rVV10", "starting_structure": "a calculated one from the Alexandria database"}, "ground_state": {"method": "r²SCAN+rVV10", "program": "our DFT code", "energy_above_hull_meV_per_atom": 25, "magnetic_order": "none"}, "run_times": {"this_property": ["Our DFT code, r²SCAN+rVV10 single point with Bader charges (9 atoms, 525 k-points): 14 s on 16 vCPUs (AMD EPYC)."]}}